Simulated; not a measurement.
{"formula": "AgGaSe2", "space_group": "I-42d", "property": "relaxed structure and ground state", "method": {"name": "optB88-vdW", "program": "VASP 6.6.1", "in_general": "The crystal is relaxed with density functional theory in VASP, a plane-wave PAW code, using optB88-vdW, a nonlocal van der Waals functional, with spin. DFT starts from a learned potential's guess (PET-MAD or PET-OMat) where that lies near the starting structure, and from the starting structure too where the guess goes far. A few collinear magnetic orders are tried wherever a moment survives, and the relaxation keeps the starting symmetry unless such an order lowers it. All this is at 0 K, for perfectly ordered crystals, without zero-point energy, spin–orbit coupling or a Hubbard U. VASP gives the energies, forces and stresses, and our own optimiser moves the atoms and the cell, with the stress corrected for the finite cutoff."}, "values": {"volume_Å3_per_atom": 25.59, "density_g_per_cm3": 5.44, "formation_energy_eV_per_atom": -0.42, "band_gap_eV": 0.11, "least_direct_gap_eV": 0.11, "magnetic_order": "none"}, "structure": {"cell": {"a": 6.044, "c": 11.206}, "sites": [["Ag", "4a", 0, 0, 0], ["Ga", "4b", 0, 0, 0.5], ["Se", "8d", 0.2779, 0.25, 0.125]], "relaxed_in": "optB88-vdW", "starting_structure": "a measured one from the Crystallography Open Database", "before_relaxation": {"space_group": "I-42d", "cell": {"a": 5.973, "c": 10.88}, "sites": [["Ag", "4a", 0, 0, 0], ["Ga", "4b", 0, 0, 0.5], ["Se", "8d", 0.27, 0.25, 0.125]]}}, "measured": ["Measured at an unlisted temperature: a = 5.973 Å and c = 10.880 Å (Hahn et al., Zeitschrift für anorganische und allgemeine Chemie, 1953; COD 1509351). The relaxed volume is 5.5% larger. In the measured cell, the relaxed fractional coordinates put every atom within 0.05 Å of its measured place."], "notes_on_the_results": {"notes": ["Relaxed AgGaSe₂: space group I-42d, 8 atoms in the primitive cell, 25.59 Å³ per atom, 5.44 g/cm³", "Neighbours: Ag has 4 Se at 2.66 Å [AgSe₄ tetrahedron, angles 106 to 116°]. Ga has 4 Se at 2.46 Å [GaSe₄ tetrahedron]. Se has 2 Ga at 2.46 Å and 2 Ag at 2.66 Å.", "Formation energy: −0.420 eV per atom, from fcc Ag (space group Fm-3m), α-Ga (space group Cmce) and trigonal Se (space group P3_121).", "Magnetism: no moments survive from a start with parallel spins.", "Band gap (optB88-vdW): 0.11 eV, direct, at Γ."]}, "run_times": {"this_calculation": ["VASP, optB88-vdW single point, 3 runs (8 atoms): from 26 s (3×3×3 k-mesh, spin-polarised, light settings) to 59 s (5×5×5 k-mesh) on 16 vCPUs, summing to 2.3 min.", "The learned potential PET-OMat, finite-difference Hessian to precondition DFT's relaxation (8 atoms): 7 s on 4 vCPUs (AMD EPYC).", "VASP, optB88-vdW relaxation (8 atoms, 75 k-points, 3 steps): 96 s on 16 vCPUs (Intel Xeon).", "VASP, optB88-vdW single point with band energies (8 atoms, 5×5×5 k-mesh, bands at 76 k-points): 1.9 min on 16 vCPUs (AMD EPYC).", "Together these used 93 vCPU-minutes."]}}